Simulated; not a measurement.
{"formula": "Lu0.5Bi0.5VO4", "space_group": "I4_1/amd", "property": "random alloy", "of": {"alloy": "Lu1-xBixVO4", "x": 0.5}, "method": {"name": "r²SCAN on a special quasirandom cell of 96 atoms, at 0 K and without the entropy of mixing; the gap is HSE06's without spin–orbit coupling, self-consistent on one k-point, plus what a dense mesh adds in the end members, and with degenerate band edges averaged", "program": "The DFT code, and icet 4.0 for the arrangement"}, "notes": ["In our tests two codes' mixing energies differed by up to 1.3 meV per atom, which here would be 0.03 eV in the interaction parameter.", "The distances are means over each shared site's 8 nearest atoms.", "The formation energy is relative to rhombohedral Bi, hcp Lu (ferromagnetic in r²SCAN, unlike the real metal; the moments lower that metal by about 25 meV per Lu atom), bcc V and O₂ molecules.", "Coordinates of k are in the reciprocal axes of the conventional cell."], "caution": "Some of these results are doubtful; see the notes after them.", "structure": {"origin_choice": 2, "cell": {"a": 7.159, "c": 6.331}, "sites": [[{"Lu": 0.5, "Bi": 0.5}, "4a", 0, 0.75, 0.125], ["V", "4b", 0, 0.25, 0.375], ["O", "16h", 0, 0.0661, 0.2027]], "relaxed_in": "r²SCAN", "starting_structure": "one between the relaxed LuVO4 and BiVO4, both begun in the structure of LuVO4, which is a measured one from the Crystallography Open Database"}, "values": {"band_gap_eV": 4.16, "band_gap_with_spin_orbit_eV": 4.05, "gap_type": null, "bowing_at_this_x_eV": null, "end_members_gaps_in_this_structure_eV": {"LuVO4": 4.48, "BiVO4": 3.75}, "mixing_energy_meV_per_atom": 7.9, "interaction_parameter_eV_per_shared_site": 0.188, "formation_energy_eV_per_atom": -2.674, "density_g_per_cm3": 6.28, "volume_Å3_per_atom": 13.52, "volume_above_vegards_law_percent": 0.0, "mean_nearest_neighbour_distances_Å": {"Lu–O": 2.35, "Bi–O": 2.43}}, "ground_state": {"method": "r²SCAN", "program": "dft", "energy_above_hull_meV_per_atom": 8}, "notes_on_the_results": {"notes": ["The valence top has only 38% of its weight near k = (0, 0, 0.67), unlike an end member's, so the gap counts as neither direct nor indirect. It may be narrower in a larger cell.", "The gap with spin–orbit coupling is HSE06's, less the 0.11 eV that the coupling takes from r²SCAN's gap in this cell.", "The bowing has no value, since a band edge is unlike the end members'. Taken as they stand, the gaps would give 1.36 eV.", "That figure is of the gap from near k = (0, 0, 0.67) to Γ, which is 4.76 eV in LuVO4 and 4.23 in BiVO4.", "The structure is the supercell's average, in LuVO4's symmetry, and the atoms lie up to 0.12 Å from its sites. A learned potential took the relaxation's first steps, and DFT finished it.", "Another structure of this formula, one built by analogy with a form of SmBiV₂O₈, in space group I-4m2, lies 4 meV per atom above the crystal, which counts as a tie, and has nearly the same volume."], "on_the_method": {"known_error": "In our tests on 35 oxides of early transition metals to which it gave over 4 eV, HSE06's gap was always wider than the measured one, mostly an edge of absorption, by 1.0 eV on average."}}, "run_times": {"this_property": ["r²SCAN single point, 2 runs (12 atoms): 7 s (4×4×4 k-mesh, spin-polarised) and 7 s (256 k-points) on 4 vCPUs.", "r²SCAN relaxation (12 atoms, 4×4×4 k-mesh, 5 steps): 8 s on 4 vCPUs (AMD EPYC 9R45).", "r²SCAN single point with band energies, 2 runs (12 atoms, 4×4×4 k-mesh): 4 s (bands at 4 k-points) and 6 s (bands at 60 k-points) on 4 vCPUs (AMD EPYC).", "The learned potential PET-OMat, first guess at the structure, which DFT may not use (12 atoms): 10 s on 4 vCPUs (AMD EPYC).", "r²SCAN single point, 5 runs (12 atoms): from 6 s (4×4×4 k-mesh) to 9 s (6×6×6 k-mesh) on 4 vCPUs (AMD EPYC), summing to 38 s.", "r²SCAN relaxation, 3 runs (12 atoms): from 8 s (32 k-points, 2 steps) to 11 s (45 k-points, 7 steps) on 4 vCPUs (AMD EPYC), summing to 29 s.", "r²SCAN relaxation (96 atoms, 2×2×2 k-mesh, 4 steps): 60 s on 16 vCPUs (AMD EPYC).", "r²SCAN single point with band energies, 5 runs (12 atoms): from 5 s (2×2×2 k-mesh, bands at 2 k-points) to 11 s (4×4×4 k-mesh, bands at 61 k-points) on 4 vCPUs (AMD EPYC), summing to 40 s.", "r²SCAN single point with band energies (96 atoms, 1 k-point, bands at 2 k-points): 17 s on 16 vCPUs (AMD EPYC).", "The learned potential PET-MAD, relaxations of the shaken end members, with the choice of their supercell (96 atoms): 59 s on 4 vCPUs (AMD EPYC).", "HSE06 single point with band energies, 4 runs (12 atoms, bands at 2 k-points): from 11 s (32 k-points) to 14 s (2×2×2 k-mesh) on 16 vCPUs (AMD EPYC), summing to 52 s.", "icet and the learned potential PET-MAD, search for a special quasirandom structure, and its relaxation to start DFT from (96 atoms): 43 s on 4 vCPUs (AMD EPYC).", "r²SCAN+SOC single point with band energies, 2 runs (12 atoms, 2×2×2 k-mesh, bands at 2 k-points): 9 to 10 s each on 4 vCPUs (AMD EPYC).", "r²SCAN+SOC single point with band energies (96 atoms, 1 k-point, bands at 2 k-points): 70 s on 16 vCPUs (AMD EPYC).", "HSE06 single point with unfolded bands (96 atoms, 1 k-point, bands at 2 k-points): 17 min on 16 vCPUs (AMD EPYC).", "Together these used 5.7 vCPU-hours.", "Its runs, timed or not, include those on its pure end members."]}}